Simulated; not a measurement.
{"series": "The resistivity of foreign atoms between the sites of NiSi", "what_changes": "the foreign element", "about": "These values are gathered from the members' own records, and the series may have further members that aren't given here. A pair of members is compared in the methods that have both. The methods disagree on it if two put it in opposite orders, each by more than any stated margin, and it's otherwise too close to tell if one is within that margin. Signs are counted likewise. A percentage is null where the mean size is within the margin. Agreement between methods doesn't show that they're right.", "quantities": [{"quantity": "the added resistivity in the dilute limit, in µΩ·cm per at.%, as a mean over directions", "methods_and_checks": ["The cold residual resistivity of a lone relaxed defect, by plane-wave PAW DFT, with no spin–orbit coupling. This method passed its lab check on elemental metals. The main method differed from the measured residual resistivities of 67 solutes and vacancies, in 12 elemental metals, by 30% on average, where our limit for passing is 35%. The 6 vacancies were off by a factor of 1.6 on average (5 too high), and the 12 solutes in cobalt by a factor of 1.6 on average (11 too low). The worst was a magnetic solute, too low by a factor of 4.9 in r²SCAN, but within a quarter in three other functionals. The main method differed from 6 less certain values, among them Ru's only two, by a factor of 2.3 on average. We found no measurement for Rh, Ir or a compound."], "members": [{"member": "H", "r²SCAN": 0.752, "PBEsol": 0.71, "RPBE": 0.732, "LAK": 0.78}, {"member": "B", "r²SCAN": 11.6, "PBEsol": 11.2, "RPBE": 11.1, "LAK": 12.1}, {"member": "C", "r²SCAN": 26.4, "PBEsol": 26.1, "RPBE": 26.8, "LAK": 26.9}, {"member": "N", "r²SCAN": 21.5, "PBEsol": 21.4, "RPBE": 22.2, "LAK": 22.1}, {"member": "O as an extra atom that has pushed Ni off its site", "note": "A host atom has moved 1.85 Å from its site, so the method is less reliable for it. Another form lies within 0.04 eV, and may be the real one.", "r²SCAN": 25.5, "PBEsol": 25.2, "RPBE": 25.8, "LAK": 26.1}, {"member": "F", "note": "A host atom has moved 0.86 Å from its site, so the name says only how the defect began, and the method is less reliable for it.", "r²SCAN": 18.7, "PBEsol": 17.5, "RPBE": 17.7, "LAK": 19.5}, {"member": "P as an extra atom that has pushed Si off its site", "note": "A host atom has moved 2.00 Å from its site, so the method is less reliable for it. Another form lies within 0.04 eV, and may be the real one.", "r²SCAN": 32.4, "PBEsol": 31.8, "RPBE": 32.6, "LAK": 33.4}, {"member": "S begun between the sites, with a host atom displaced", "note": "A host atom has moved 1.58 Å from its site, so the name says only how the defect began, and the method is less reliable for it. Another form lies within 0.04 eV, and may be the real one.", "r²SCAN": 36.2, "PBEsol": 35.6, "RPBE": 35.8, "LAK": 37.0}, {"member": "Cl as an extra atom that has pushed Si off its site", "note": "A host atom has moved 2.25 Å from its site, so the method is less reliable for it. Another form lies within 0.04 eV, and may be the real one.", "r²SCAN": 52.0, "PBEsol": 51.0, "RPBE": 51.8, "LAK": 53.0}], "agreement": {"margin": 0.1, "all methods": {"on_each_member's_sign": {"agree": 9, "disagree": 0}, "on_each_pair's_order": {"agree": 36, "disagree": 0}}, "PBEsol against r²SCAN": {"on_each_member's_sign": {"agree": 9, "disagree": 0}, "on_each_pair's_order": {"agree": 36, "disagree": 0}, "mean_difference": -0.505, "mean_absolute_difference_as_percent_of_the_mean_size": 2.0, "mean_absolute_difference_in_changes_between_members_as_percent_of_their_mean_size": 2.6}, "RPBE against r²SCAN": {"on_each_member's_sign": {"agree": 9, "disagree": 0}, "on_each_pair's_order": {"agree": 36, "disagree": 0}, "mean_difference": -0.0578, "mean_absolute_difference_as_percent_of_the_mean_size": 1.7, "mean_absolute_difference_in_changes_between_members_as_percent_of_their_mean_size": 3.6}, "LAK against r²SCAN": {"on_each_member's_sign": {"agree": 9, "disagree": 0}, "on_each_pair's_order": {"agree": 36, "disagree": 0}, "mean_difference": 0.648, "mean_absolute_difference_as_percent_of_the_mean_size": 2.6, "mean_absolute_difference_in_changes_between_members_as_percent_of_their_mean_size": 2.0}}}]}